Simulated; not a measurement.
{"formula": "SrTaO2N", "space_group": "I4/mcm", "property": "Seebeck coefficient against doping and temperature", "of": {"carriers": "electrons"}, "method": {"name": "Boltzmann equation at a constant relaxation time, on r²SCAN's bands with spin–orbit coupling", "program": "The DFT code and BoltzTraP2 26.3.1"}, "notes": ["BoltzTraP2 interpolated the bands from 340 k-points that symmetry leaves distinct, and misses further points near the edges by about 1 meV.", "Each mass is that of one parabolic band with as many electrons and the same conductivity or Seebeck coefficient. Those are of the electrons alone, and count the undoped crystal's own among them.", "The values without an axis are for grains of all orientations side by side.", "While one sign of carrier conducts, the coefficient depends on how the relaxation time changes with energy, and not on its length. The second set of values has scattering in proportion to the density of states, which in doped crystals missed measurements by more, nearly always falling short, and sometimes had the wrong sign.", "Doping only moves the Fermi level in the static crystal's bands, which is crude at 10²¹ per cm³. Phonon drag and polarons are left out, and whether the crystal can be so doped or so heated isn't calculated.", "The remaining notes are on the crystal's structure and ground state.", "A real form can lie above another if it is made at high pressure or temperature. DFT can also misrank two forms, as r²SCAN puts rutile above anatase, and hcp Co above bcc.", "The gap in r²SCAN is typically 20 to 30% too narrow, by our tests."], "caution": "Some of these results are doubtful; see the notes after them.", "values": {"net_doping_per_cm3": [1e+18, 1e+19, 1e+20, 1e+21], "seebeck_coefficient_microvolt_per_K": {"300 K": [-471, -288, -165, -58], "600 K": [-640, -444, -262, -101], "900 K": [-681, -508, -314, -134]}, "seebeck_coefficient_with_scattering_by_density_of_states_microvolt_per_K": {"300 K": [-352, -168, -59, -43], "600 K": [-498, -305, -149, -76], "900 K": [-569, -399, -222, -102]}, "seebeck_coefficient_by_axis_microvolt_per_K": {"a": {"300 K": [-454, -268, -143, -57], "600 K": [-617, -422, -245, -100], "900 K": [-688, -495, -304, -133]}, "c": {"300 K": [-532, -354, -211, -58], "600 K": [-683, -486, -290, -102], "900 K": [-671, -527, -329, -135]}}, "conductivity_over_relaxation_time_1e18_per_ohm_m_s": {"300 K": [0.053, 0.52, 5.2, 56], "600 K": [0.053, 0.53, 5.4, 55], "900 K": [0.055, 0.54, 5.4, 53]}, "conductivity_over_relaxation_time_by_axis_1e18_per_ohm_m_s": {"a": {"300 K": [0.062, 0.6, 5.2, 46], "600 K": [0.052, 0.52, 4.9, 45], "900 K": [0.049, 0.48, 4.7, 44]}, "c": {"300 K": [0.034, 0.35, 5.0, 76], "600 K": [0.056, 0.57, 6.2, 73], "900 K": [0.068, 0.65, 6.7, 71]}}, "undoped_seebeck_coefficient_microvolt_per_K": {"600 K": 94, "900 K": 25}, "undoped_seebeck_coefficient_with_scattering_by_density_of_states_microvolt_per_K": {"600 K": 110, "900 K": 95}, "undoped_seebeck_coefficient_by_axis_microvolt_per_K": {"a": {"600 K": -805, "900 K": -627}, "c": {"600 K": 582, "900 K": 352}}, "undoped_conductivity_over_relaxation_time_1e18_per_ohm_m_s": {"600 K": 0.00015, "900 K": 0.013}, "undoped_conductivity_over_relaxation_time_by_axis_1e18_per_ohm_m_s": {"a": {"600 K": 8e-05, "900 K": 0.0064}, "c": {"600 K": 0.00029, "900 K": 0.026}}, "undoped_carriers_of_each_sign_per_cm3": {"600 K": 1300000000000000.0, "900 K": 1.1e+17}, "fermi_level_above_the_conduction_band_bottom_eV": {"300 K": [-0.06, 0.0, 0.09, 0.26], "600 K": [-0.21, -0.09, 0.05, 0.25], "900 K": [-0.38, -0.2, -0.02, 0.23]}, "conductivity_mass_in_electron_masses": {"300 K": [0.54, 0.54, 0.55, 0.5], "600 K": [0.53, 0.53, 0.52, 0.52], "900 K": [0.53, 0.53, 0.52, 0.53]}, "seebeck_mass_in_electron_masses": {"300 K": [0.84, 0.92, 1.5, 2.0], "600 K": [1.6, 1.6, 1.7, 1.8], "900 K": [1.7, 1.7, 1.8, 1.7]}, "highest_power_factor_over_relaxation_time_1e10_W_per_m_K2_s": {"300 K": 23, "600 K": 61, "900 K": 96}, "doping_at_that_power_factor_per_cm3": {"300 K": 5e+20, "600 K": 6e+20, "900 K": 8e+20}, "seebeck_coefficient_at_that_power_factor_microvolt_per_K": {"300 K": -94, "600 K": -138, "900 K": -154}, "with_a_coefficient_of_at_least_100_microvolt_per_K": {"highest_power_factor_over_relaxation_time_1e10_W_per_m_K2_s": {"300 K": 23}, "doping_at_that_power_factor_per_cm3": {"300 K": 4e+20}, "seebeck_coefficient_at_that_power_factor_microvolt_per_K": {"300 K": -100}}, "gap_of_these_bands_eV": 1.11}, "structure": {"cell": {"a": 5.621, "c": 8.191}, "sites": [["Sr", "4b", 0, 0.5, 0.25], ["Ta", "4c", 0, 0, 0], ["O", "8h", 0.2026, 0.7026, 0], ["N", "4a", 0, 0, 0.25]], "relaxed_in": "r²SCAN", "starting_structure": "a calculated one from the Materials Project"}, "ground_state": {"method": "r²SCAN", "program": "dft", "energy_above_hull_meV_per_atom": 48, "magnetic_order": "none"}, "notes_on_the_results": {"notes": ["The undoped crystal's own electrons and holes change the coefficient by 10 μV/K or more up to 10¹⁸ per cm³ at 900 K, and the second set's often at heavier doping and lower temperature too. Those values hang on the gap, and on giving electrons and holes the same relaxation time. r²SCAN usually makes a gap too narrow. HSE06 gives these bands a gap of 1.94 eV.", "The bands have a gap of 1.11 eV, against a gap of 1.20 eV without spin–orbit coupling.", "Within 0.3 eV of their bottom, the conduction bands have minima at Γ (one valley) and at Γ (one valley, 0.07 eV higher).", "The undoped values hang on the gap, and the coefficient above all on the assumption that electrons and holes have the same relaxation time. At 600 K they hold only for a perfect crystal, since a real one's defects can outnumber so few carriers. At 600 K the coefficient can be tens of μV/K off, since the sums count no state over 18 kT from the Fermi level. At 300 K the gap is too wide for the sums to give them.", "The highest power factor is sought among the dopings of 10¹⁷ to 10²¹ per cm³ that give the coefficient the carriers' own sign, and leave the Fermi level within 0.5 eV of the gap. At 300 K its coefficient is under 100 μV/K in size, so the carriers' own conduction of heat would leave a poor thermoelectric.", "The remaining notes are on the crystal's structure and ground state.", "The crystal lies 48 meV per atom above another structure of this formula, one from the Materials Project in space group Pmc2_1."], "on_the_method": {"known_error": "In our only tests with gaps over 1 eV in r²SCAN, on three oxides and TiCoSb, whose gaps reach 2.2 eV, it fell short of all 14 measured coefficients, typically by a third."}}, "run_times": {"this_property": ["r²SCAN+SOC single point with band energies, 4 runs (10 atoms, 75 k-points): from 9 s (bands at 40 k-points) to 23 s (bands at 155 k-points) on 16 vCPUs (AMD EPYC), summing to 66 s.", "BoltzTraP2, band interpolation and Boltzmann transport (10 atoms, 8 bands, 340 irreducible k-points): 15 s on 4 vCPUs (Intel Xeon).", "BoltzTraP2, band interpolation and search for valleys (10 atoms, 8 bands, 340 irreducible k-points): 20 s on 4 vCPUs (Intel Xeon).", "Together these used 20 vCPU-minutes."]}}